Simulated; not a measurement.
{"step": "MoO2Br2* + SiI3* → MoO2Br* + SiBrI3*", "face": "tetragonal MoSi₂(110)", "about": "Part of a network of reactions for the thermal atomic layer deposition of MoSi2 on itself. The slab was cut from the crystal at rev-vdW-DF2's lattice (a = 3.215, c = 7.867 Å), and is 6.8 Å thick, with its lowest 50% of atoms held and Mo and Si outermost. In rev-vdW-DF2 its surface energy is 8% above that of the lowest face that was tried, (112), at chemical potentials midway between those of the film's equilibria with its two neighbouring solids. In rev-vdW-DF2's tests of this slab with Cl, CO and an adatom, a finer k-mesh than the energies' moved an energy of adsorption by up to 0.005 eV (0.2%), a wider cell (where the site was the same) by 0.007 eV (0.3%), and more held layers by 0.04 eV (2.1%), where the percentages are of those energies' mean size. The film is taken to be this form of the crystal, though it may grow in another, or be amorphous.", "method": "Plane-wave PAW DFT in our DFT code. rev-vdW-DF2 made the structures and vibrations, from starts that learned potentials proposed, and r²SCAN+rVV10, optB88-vdW and RPBE are single points on those structures. optB88-vdW is close kin to rev-vdW-DF2, so their agreement shows little, and RPBE has no dispersion, so it binds large fragments too weakly. A star marks what is adsorbed. Each fragment is alone in its cell on a clean face, where a film that grows is crowded and rough. Energies are electronic, with no zero-point energy unless they say so. The slab is Mo28Si56, with its lowest 42 atoms held, in a cell of 1.25 nm² by 25 Å, with a dipole correction. Its k-mesh is 2×2 shifted for structures and 3×3 for energies, which are extrapolated from a Gaussian smearing of 0.2 eV. Each energy had a search for lower electronic states. rev-vdW-DF2's also tested for a magnet, and the other methods have spin only where it found one. Wavenumbers are with the slab held still, so by the reduced mass the stretch of a bond to one of its atoms is too low, by up to about half where that atom is much the lighter. Reactants and products are each at their lowest found, and apart, from runs that aren't among those timed here. For a metal complex that any cycle doses, a whole silane, H2, O2, O3 and N2O, that is only among the forms in which it lands from the gas. Atoms count as bonded within 1.22 times the sum of their covalent radii plus 0.1 Å, and hollows of different stacking aren't told apart.", "search": "The learned potential PET-MAD began 18 scans and 40 guesses with the bonds half made, and refined the lowest, which it also tried at 24 other places. Another learned potential climbed from 32 copies of the lowest tops. DFT tried 3 of the lowest paths, and a lower one may exist. Moves between sites and conformers are taken to be faster than the step. One calculator jumped between all these structures, which is the likely cause of any warning on its trajectory's energy.", "known_errors": ["Against 15 barriers of small molecules on Ru, Rh, Ir and NiAl, derived from measurements (three are those of functionals that match molecular beams, one of them RPBE), the mean absolute error was 0.41 eV (46% of the mean size) in rev-vdW-DF2, 0.50 (55%) in r²SCAN+rVV10, 0.35 (39%) in optB88-vdW and 0.16 (18%) in RPBE. On average rev-vdW-DF2 put the 7 from the gas 0.56 eV (77%) too low, the 5 splittings on the surface 0.29 eV (31%) too low and the 3 recombinations 0.28 eV (22%) too high. In rev-vdW-DF2, 29 differences between them of over 0.2 eV (0.87 on average) were 58% off, and 86% had the right sign. So rev-vdW-DF2 missed our pass mark (0.2 eV and 25%, with differences under 50% off and 85% right in sign). RPBE met it. Trends between faces are barely tested. No measured case had a halogen, a precursor or a large ligand, or was on Mo or a silicide.", "In all 26 whole reactions that were checked against tabulated enthalpies (of metal halides, carbonyls and RuO₄), all four methods put the way from the gaseous precursor to the film too far uphill, by a mean 1.6 to 1.9 eV a molecule (47% to 57% of the mean size). Their spread doesn't show this error, and how it's shared among the steps is unknown.", "A random 162 steps were searched again on PET-MAD alone, about three times as hard and from another seed. In rev-vdW-DF2 its top was over 0.1 eV lower (about 14% of a typical barrier) in 24, and that much higher in 11. Only 10 of the lower ones were converged saddles that lead to the products, and those were at most 0.5 eV lower.", "As a test of the program alone, VASP made r²SCAN+rVV10 single points on the same structures for 1099 steps of smaller fragments without spin. Its barriers differed from our DFT code's by a mean 0.004 eV (0.6% of their mean size), and by at most 0.03."], "outcome": "The top is a saddle that was converged on DFT's forces, with a negative curvature along its mode. DFT relaxations from its two sides gave the structures before and after it. Those could stop at 0.05 eV/Å, so either may be a shelf and no true minimum.", "top_above_the_reactants_eV": {"rev-vdW-DF2": 1.3, "r²SCAN+rVV10": 1.47, "optB88-vdW": 1.24, "RPBE": 1.26, "range": "0.23 eV, 17% of their mean size (0.23 eV without RPBE)"}, "reaction_energy_eV": {"rev-vdW-DF2": 0.71, "r²SCAN+rVV10": 0.85, "optB88-vdW": 0.69, "RPBE": 0.64, "range": "0.21 eV, 29% of their mean size (0.16 eV without RPBE)", "signs": "agree"}, "rates": {"about": "By transition-state theory, at kT/h over the highest in free energy of the top and the two sides, with no tunnelling, diffusion or count of equivalent paths. Where two fragments meet, a constant is per site, and is to be multiplied by both coverages. The adsorbate's atoms vibrate harmonically on a rigid slab, with imaginary modes and those under 50 cm⁻¹ raised to that, which understates the entropy of what is loosely bound.", "°C": [200, 300, 400], "forward": {"rev-vdW-DF2_zero_point_change_to_the_top_eV": -0.02, "rev-vdW-DF2_prefactor_over_the_top_at_300_°C_per_s": "1.1e+13", "log10_rate_constant_per_s": {"rev-vdW-DF2": [-0.7, 1.7, 3.4], "r²SCAN+rVV10": [-2.5, 0.2, 2.2], "optB88-vdW": [0.0, 2.3, 3.9], "RPBE": [-0.2, 2.1, 3.8], "range": [2.5, 2.1, 1.7], "range_without_RPBE": [2.5, 2.1, 1.7]}}, "backward": {"rev-vdW-DF2_zero_point_change_to_the_top_eV": 0.0, "rev-vdW-DF2_prefactor_over_the_top_at_300_°C_per_s": "3.3e+12", "log10_rate_constant_per_s": {"rev-vdW-DF2": [6.2, 7.3, 8.1], "r²SCAN+rVV10": [5.8, 7.0, 7.8], "optB88-vdW": [6.7, 7.7, 8.4], "RPBE": [5.9, 7.1, 7.9], "range": [0.9, 0.7, 0.6], "range_without_RPBE": [0.9, 0.7, 0.6]}}}, "in_rev-vdW-DF2": {"apart": {"MoO2Br2*": "Mo to 2 Mo and 2 Si; Br to 1 Mo (×2); O to 1 Si; O to 1 Mo", "SiI3*": "I to 1 Mo (×2); Si to 1 Mo and 1 Si", "MoO2Br*": "Mo to 2 Mo and 2 Si; Br to 1 Mo; O to 1 Mo (×2)", "SiBrI3*": "Si to 1 Si; I to 1 Mo (×3)"}, "along_the_path": {"before": {"eV_against_the_top_on_the_structures_mesh": -0.08, "parting_Mo1–Br2_Å": 2.93, "forming_Br2–Si7_Å": 3.67, "bonded": "Mo to 2 Mo and 2 Si; Br to 1 Mo (×2); O to 1 Mo; I to 1 Mo (×2); Si to 1 Si"}, "top": {"eV_against_the_top_on_the_structures_mesh": 0.0, "parting_Mo1–Br2_Å": 3.57, "forming_Br2–Si7_Å": 2.97, "bonded": "Mo to 2 Mo and 2 Si; Br to 1 Mo (×2); O to 1 Mo; I to 1 Mo (×2); Si to 1 Si"}, "after": {"eV_against_the_top_on_the_structures_mesh": -0.06, "parting_Mo1–Br2_Å": 4.33, "forming_Br2–Si7_Å": 2.55, "bonded": "Mo to 2 Mo and 2 Si; Br to 1 Mo (×2); O to 1 Mo; I to 1 Mo (×2); Si to 1 Si"}}, "at_the_top": {"bonds_to_the_slab_Å": {"Mo1–Si(s)": [2.43, 2.72], "Mo1–Mo(s)": [2.88, 3.14], "Br2–Mo(s)": [2.67], "Br3–Mo(s)": [2.67], "O5–Mo(s)": [2.0], "I6–Mo(s)": [2.84], "Si7–Si(s)": [2.6], "I8–Mo(s)": [2.86]}, "own_bonds_Å": {"Mo1–Br3": 2.59, "Mo1–O4": 1.72, "Mo1–O5": 1.88, "I6–Si7": 2.71, "Si7–I8": 2.65, "Si7–I9": 2.53}, "bader_charge_e": -1.45, "bader_charges_e": {"Mo1": 1.47, "Br2": -0.49, "Br3": -0.47, "O4": -0.79, "O5": -0.96, "I6": -0.32, "Si7": 0.81, "I8": -0.32, "I9": -0.38}, "work_function_eV": {"clean": 4.45, "with_it": 5.12}, "d_band_centre_of_the_bonded_atoms_when_clean_eV": -0.11, "largest_move_of_a_slab_atom_Å": 0.23, "wavenumbers_cm-1": "43i 26 29 34 43 49 66 69 72 82 84 103 106 107 111 137 143 171 190 191 247 255 275 328 432 629 874", "structure_Å": "Mo1 0.00 0.00 2.04; Br2 2.44 2.56 2.51; Br3 2.25 -1.14 2.66; O4 -1.00 -1.27 2.63; O5 -1.06 1.55 2.06; I6 7.38 4.43 2.77; Si7 5.39 2.59 2.82; I8 6.34 0.12 2.80; I9 4.91 2.83 5.30; Si(s) -0.60 -1.06 -0.06; Si(s) 1.20 1.15 -0.11; Mo(s) 1.99 -1.35 0.01; Mo(s) -1.37 1.61 0.08; Mo(s) 2.82 3.10 -0.08; Mo(s) 7.20 4.58 -0.06; Si(s) 5.44 2.63 0.23; Mo(s) 6.30 0.10 -0.06"}}, "run_times": ["a search for a fragment's poses with the learned potential PET-MAD (89 atoms): 1,295 s on 16 vCPUs (AMD EPYC).", "a search for a step's saddles with the learned potential PET-MAD (93 atoms): 1,281 s on 16 vCPUs (AMD EPYC).", "rev-vdW-DF2 search for a saddle and its ends in our DFT code, with the learned potential PET-MAD choosing the steps, 2 runs (93 atoms): 306 to 1,152 s each on 16 vCPUs (AMD EPYC, Intel Xeon).", "rev-vdW-DF2 relaxation of a slab in our DFT code (84 atoms): 23 s on 16 vCPUs (AMD EPYC).", "rev-vdW-DF2 single point on a slab in our DFT code, with a search for lower electronic states, 3 runs (84 to 93 atoms): 23 to 381 s each on 16 vCPUs (AMD EPYC).", "r²SCAN+rVV10 single point on a slab in our DFT code, with a search for lower electronic states, 2 runs (84 to 93 atoms): 89 to 143 s each on 16 vCPUs (AMD EPYC).", "optB88-vdW single point on a slab in our DFT code, with a search for lower electronic states, 2 runs (84 to 93 atoms): 34 to 143 s each on 16 vCPUs (AMD EPYC, Intel Xeon).", "RPBE single point on a slab in our DFT code, with a search for lower electronic states, 2 runs (84 to 93 atoms): 37 to 78 s each on 16 vCPUs (AMD EPYC, Intel Xeon).", "searches for saddles and their ends with a learned potential, and not DFT (93 atoms): 20 s on one shared H100.", "rev-vdW-DF2 force constants of an adsorbate by finite differences in our DFT code, 2 runs (93 atoms): 325 to 1,297 s each on 16 vCPUs (AMD EPYC, Intel Xeon)."]}